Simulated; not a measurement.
{"formula": "V2SiO5", "space_group": "Fddd", "property": "lattice thermal conductivity", "of": {"temperature_K": 600}, "method": {"name": "the phonons' Boltzmann equation with three-phonon, four-phonon and isotope scattering but none by spins, and wave-like tunnelling between branches, on forces from r²SCAN+U", "program": "The DFT code, phono3py 4.13 and FourPhonon 1.3, with our own scripts for the force constants", "known_error": "In our test of r²SCAN near 300 K on 44 crystals that are bonded in three dimensions, it lay typically 13% above single crystals' measured values and 50% above polycrystals', and one in ten was off by a factor of 2. None of those was a metal or a magnet, or held hydrogen."}, "notes": ["The crystal is taken as perfectly ordered, and any mixing of its elements on one kind of site, as in a solid solution, would usually lower the conductivity, and greatly if their masses differ widely.", "The conductivity is a mean over directions, for the perfect lattice as it is at 0 K, whether or not that survives to this temperature.", "The force constants were fitted to the forces in 86 randomly displaced supercells, with Born charges found by perturbation theory with PBEsol+U, on the crystal as relaxed in that.", "The forces are those of the antiferromagnetic state that was calculated, at 0 K. Heat that the spins carry is left out, and so is their scattering of phonons. That scattering would lower the lattice's part, above all where the spins are disordered. In our test at 300 K, MnF₂, MnO and MnTe, and NiO and Fe₂O₃ with a U, came out at 0.7 to 1.4 times their measured conductivities, but Cr₂O₃ at 3.4 times.", "The strongest bonds set the cubic forces' share, which says little of a loosely held atom.", "The carriers' medians are weighted by the heat that each mode carries, and that of the free path needn't be the product of the other two. These medians follow whichever modes still carry the heat, so more scattering can raise them.", "The carriers' speed along a direction is only its part that way, and the figures that name no direction are of the mean.", "Branches are counted from the lowest at each wavevector.", "The phonons' mesh has 420 wavevectors, and a listed mode's share of the heat is that of all its equivalent wavevectors together. The modes nearest Γ also stand for the longer waves that the mesh misses, so their shares, and those of the lowest frequencies, depend on the mesh.", "Tunnelling between branches is in the conductivity, and is left out of the shares of the heat and of the medians. Tunnelling isn't calculated again for any figure in grains, with one isotope or without four-phonon scattering.", "The grains' walls are taken to scatter every phonon.", "The heat capacity and the diffusivity too are the vibrations' alone.", "Wavevectors q are in the reciprocal axes of the conventional cell.", "The remaining notes are on the crystal's structure and ground state.", "In our tests on oxides, the gap in r²SCAN with a U missed measured ones by 0.5 eV on average, and was about as often too wide as too narrow.", "r²SCAN+U can choose the wrong magnetic order, or give one to a crystal that really has none.", "With a U, an order of the d orbitals can distort a crystal far more than it really does."], "values": {"conductivity_W_per_m_K": 6.5, "conductivity_by_axis_W_per_m_K": {"a": 8.2, "b": 7.8, "c": 3.5}, "isotopically_pure_conductivity_W_per_m_K": 6.5, "conductivity_in_100_nm_grains_W_per_m_K": 5.6, "lattice_thermal_diffusivity_mm2_per_s": 2.0, "isochoric_heat_capacity_MJ_per_m3_K": 3.28, "heat_carriers": {"median_free_path_nm": 7.5, "median_speed_km_per_s": 4.0, "median_lifetime_ps": 1.8, "percent_of_heat_capacity_that_carries_half_the_heat": 2.3}, "heat_carriers_along_the_best_direction": {"median_speed_km_per_s": 3.3, "median_lifetime_ps": 1.7, "percent_of_heat_capacity_that_carries_half_the_heat": 1.6}, "heat_carriers_along_the_worst_direction": {"median_speed_km_per_s": 2.7, "median_lifetime_ps": 3.1, "percent_of_heat_capacity_that_carries_half_the_heat": 0.44}, "frequency_below_which_heat_is_carried_cm-1": {"50%": 125, "90%": 288}, "percent_of_heat_by_frequency_cm-1": {"0 to 50": 14, "50 to 100": 23, "100 to 150": 22, "150 to 200": 15, "200 to 250": 11, "250 to 300": 5, "300 to 350": 3, "350 to 400": 2, "over 400": 5}, "percent_of_heat_by_branch": {"1": 16, "2": 26, "3": 14, "4": 4, "5": 5, "6": 5, "7 to 48": 30}, "modes_that_carry_the_most_heat": [{"branch": 2, "at": "q = (1/7, 0, 0)", "equivalent_wavevectors": 2, "frequency_cm-1": 33, "speed_km_per_s": 5.1, "lifetime_ps": 48, "percent_of_heat": 3.3}, {"branch": 2, "at": "q = (0, 1/5, 0)", "equivalent_wavevectors": 2, "frequency_cm-1": 45, "speed_km_per_s": 5.0, "lifetime_ps": 24, "percent_of_heat": 2.5}, {"branch": 3, "at": "q = (1/7, 1/5, 0)", "equivalent_wavevectors": 4, "frequency_cm-1": 100, "speed_km_per_s": 8.9, "lifetime_ps": 4.7, "percent_of_heat": 2.4}, {"branch": 3, "at": "q = (1/7, 0, 0)", "equivalent_wavevectors": 2, "frequency_cm-1": 61, "speed_km_per_s": 9.4, "lifetime_ps": 8.2, "percent_of_heat": 1.9}, {"branch": 2, "at": "q = (1/7, 1/5, 1/3)", "equivalent_wavevectors": 8, "frequency_cm-1": 63, "speed_km_per_s": 4.0, "lifetime_ps": 8.6, "percent_of_heat": 1.6}, {"branch": 3, "at": "q = (0, 1/5, 0)", "equivalent_wavevectors": 2, "frequency_cm-1": 76, "speed_km_per_s": 8.5, "lifetime_ps": 5.2, "percent_of_heat": 1.6}, {"branch": 3, "at": "q = (0, 0, 1/3)", "equivalent_wavevectors": 2, "frequency_cm-1": 71, "speed_km_per_s": 7.8, "lifetime_ps": 6.0, "percent_of_heat": 1.5}, {"branch": 2, "at": "q = (1/7, 0, 1/3)", "equivalent_wavevectors": 4, "frequency_cm-1": 50, "speed_km_per_s": 4.8, "lifetime_ps": 10, "percent_of_heat": 1.5}], "heat_capacity_weighted_anharmonic_linewidth_percent_of_frequency": 3.2, "cubic_forces_at_classical_thermal_displacements_percent_of_harmonic": 20, "four_phonon_percent_of_heat_carrying_phonons_scattering": 13, "tunnelling_percent_of_conductivity": 18}, "structure": {"origin_choice": 2, "cell": {"a": 7.503, "b": 7.689, "c": 12.447}, "sites": [["V", "16c", 0, 0, 0], ["Si", "8b", 0.125, 0.125, 0.625], ["O", "8a", 0.125, 0.125, 0.125], ["O", "32h", 0.003, 0.0004, 0.3042]], "relaxed_in": "r²SCAN+U (U = 1 eV on V)", "starting_structure": "a calculated one from the Alexandria database"}, "ground_state": {"method": "r²SCAN+U", "program": "dft", "energy_above_hull_meV_per_atom": 0, "magnetic_order": "antiferromagnetic"}, "notes_on_the_results": {"notes": ["The conductivity would be 14% higher without four-phonon scattering, and 1% higher in the relaxation-time approximation.", "Our own correction for the longest sound waves, which phono3py's mesh samples poorly, gives 8% of the conductivity.", "A separate calculation of its harmonic spectrum, by frozen waves, found no imaginary mode at its own wavevectors.", "The remaining notes are on the crystal's structure and ground state.", "The crystal's relaxation began in space group I4_1/amd with 16 atoms in the primitive cell, and didn't keep that symmetry."]}, "run_times": {"this_property": ["Drawing of randomly displaced supercells: 2 s on 4 vCPUs (AMD EPYC).", "r²SCAN+U single point, 90 runs (spin-polarised): from 19 s (48 atoms, 9 k-points) to 4.9 min (80 atoms, 9 k-points) on 16 vCPUs, summing to 2.3 h.", "PBEsol+U single point, 4 runs (16 atoms, spin-polarised): from 7 s (32 k-points, light settings) to 13 s (75 k-points) on 4 vCPUs (AMD EPYC), summing to 40 s.", "PBEsol+U single point (16 atoms, 200 k-points, spin-polarised): 12 s on 16 vCPUs (AMD EPYC).", "PBEsol+U search for the lowest filling of the orbitals, 2 runs (16 atoms, 16 k-points, spin-polarised, light settings): 6 to 31 s each on 4 vCPUs (AMD EPYC).", "PBEsol+U relaxation (16 atoms, 75 k-points, spin-polarised, 6 steps): 11 s on 16 vCPUs (AMD EPYC).", "PBEsol+U single point with band energies, 2 runs (16 atoms, 200 k-points, spin-polarised): 12 s (bands at 10 k-points) and 17 s (bands at 92 k-points) on 16 vCPUs (AMD EPYC).", "PBEsol+U DFPT permittivity and Born charges with their ground state (16 atoms, 128 k-points, 128-point k-mesh for the field's response in a reduced basis, spin-polarised): 3.2 min on 16 vCPUs (AMD EPYC).", "phono3py and FourPhonon, phonon Boltzmann transport with three-phonon scattering and randomly sampled four-phonon processes, after a fit of force constants to given forces (16 atoms, 420 three-phonon q-points): 5.6 min on 16 vCPUs (AMD EPYC).", "Together these used 40 vCPU-hours."]}}